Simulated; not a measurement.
{"formula": "Li2Nb2SeS3", "space_group": "P3m1", "property": "effective masses", "method": {"name": "r²SCAN without spin–orbit coupling or phonons, as the bare bands' conductivity masses, averaged over each edge's carriers at 300 K", "program": "The DFT code and BoltzTraP2 26.3.1", "known_error": "In our tests against HSE06 with spin–orbit coupling, r²SCAN's mean masses were 8% off for the electrons of 12 semiconductors and 13% off for the holes of nine, which were mostly too light."}, "notes": ["A carrier's mass is the harmonic mean over directions.", "The distance to the next band is the least at one k-point, among the states within 0.1 eV of the edge.", "Coordinates of k are in the reciprocal axes of the conventional cell."], "structure": {"cell": {"a": 3.406, "c": 13.083}, "sites": [["Li", "1a", 0, 0, 0], ["Li", "1a", 0, 0, 0.4902], ["Nb", "1a", 0, 0, 0.2431], ["Nb", "1a", 0, 0, 0.7324], ["Se", "1b", "1/3", "2/3", 0.8625], ["S", "1b", "1/3", "2/3", 0.6137], ["S", "1c", "2/3", "1/3", 0.1235], ["S", "1c", "2/3", "1/3", 0.3623]], "relaxed_in": "r²SCAN", "starting_structure": "a calculated one from the Open Quantum Materials Database"}, "values": {"electron_mass_mₑ": 0.63, "electron_masses_by_direction_mₑ": {"in the ab plane": 0.72, "along c": 0.5}, "electron_density_of_states_mass_mₑ": 2.0, "effective_density_of_conduction_states_at_300_K_per_cm3": 7.2e+19, "conduction_bottom_at": "near k = (0.17, 0.17, 0)", "distance_to_the_next_conduction_band_eV": 0.45, "hole_mass_mₑ": 0.61, "hole_masses_by_direction_mₑ": {"in the ab plane": 0.58, "along c": 0.69}, "hole_density_of_states_mass_mₑ": 0.6, "effective_density_of_valence_states_at_300_K_per_cm3": 1.2e+19, "valence_top_at": "Γ", "distance_to_the_next_valence_band_eV": 0.6}, "ground_state": {"method": "r²SCAN", "program": "dft", "energy_above_hull_meV_per_atom": 7, "magnetic_order": "none"}, "notes_on_the_results": {"notes": ["The remaining notes are on the crystal's structure and ground state.", "At its size, the gap in r²SCAN is typically 20 to 40% too narrow, by our tests, and can be under half the real one."]}, "run_times": {"this_property": ["r²SCAN single point with band energies, 2 runs (8 atoms, 225 k-points): 6 s (bands at 1 k-point) and 14 s (bands at 69 k-points) on 4 vCPUs (AMD EPYC).", "r²SCAN single point with band energies, 4 runs (8 atoms, 225 k-points): from 7 s (bands at 320 k-points) to 17 s (bands at 240 k-points) on 16 vCPUs, summing to 49 s.", "BoltzTraP2, band interpolation and Boltzmann transport (8 atoms, 4 bands, 531 irreducible k-points): 9 s on 4 vCPUs (Intel Xeon).", "Together these used 15 vCPU-minutes."]}}